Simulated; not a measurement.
{"formula": "SrBi2Ta2O9", "space_group": "Aea2", "property": "point defect", "of": {"defect": "Bi vacancy"}, "method": {"name": "HSE06 supercell at one k-point, with the atoms held where r²SCAN left them after a search in PBEsol, and corrected for its size", "program": "VASP 6.6.1, with our DFT code for the band gap and the permittivities, and pydefect 0.10.1 for the correction"}, "notes": ["Each charge's spin was chosen at a k-point that splits degenerate levels, and in PBEsol unless another came close there, so a higher one may be the true one. Only the nearest neighbours are listed, so longer bonds may be left out.", "In such a compound of Bi and Ta, HSE06's gap may be too wide as well as too narrow, and the levels' depths err with it."], "caution": "Some of these results are doubtful; see the notes after them.", "values": {"host_band_gap_eV": 3.7, "stable_charges": [3, 2, 1, -3], "transition_levels": [{"charges": "+3/+2", "above_valence_band_eV": 0.05, "below_conduction_band_eV": 3.65}, {"charges": "+2/+1", "above_valence_band_eV": 1.02, "below_conduction_band_eV": 2.68}, {"charges": "+1/-3", "above_valence_band_eV": 1.73, "below_conduction_band_eV": 1.97}]}, "structure": {"cell": {"a": 5.554, "b": 25.159, "c": 5.585}, "sites": [["Sr", "4a", 0, 0, 0], ["Bi", "8b", 0.0064, 0.2003, 0.1081], ["Ta", "8b", 0.0004, 0.0833, 0.5016], ["O", "4a", 0, 0, 0.4866], ["O", "8b", 0.0113, 0.158, 0.477], ["O", "8b", 0.2385, 0.424, 0.7305], ["O", "8b", 0.2406, 0.0744, 0.7507], ["O", "8b", 0.2455, 0.2501, 0.8035]], "relaxed_in": "r²SCAN", "starting_structure": "a calculated one from the Alexandria database"}, "ground_state": {"method": "r²SCAN", "program": "our DFT code", "energy_above_hull_meV_per_atom": 5, "magnetic_order": "none"}, "notes_on_the_results": {"notes": ["By its imaginary polar vibration the perfect crystal would distort at 0 K, and these numbers are for the undistorted form.", "Charges from +3 to −3 were calculated, in a supercell of 112 atoms whose images lie 11.2 Å apart. There, at one mean-value k-point, away from Γ, VASP relaxed 48 defect structures with PBEsol, and then, with r²SCAN, the best at each charge that the defect held. A relaxation stops, often at its first step in the second functional, once it is predicted to gain under 4 meV more in the first or 8 meV in the second, and that gain is counted. One that runs out of steps may have up to 50 meV left. The size correction (after Kumagai and Oba) uses a static permittivity taken as 43 to 94 by axis. In our DFT code's perturbation theory with r²SCAN a polar vibration is imaginary, at 49i cm⁻¹, so the crystal has no static permittivity of its own, and that vibration is taken as real and very soft.", "VASP then ran HSE06 on eight of the defect's structures and on the perfect cell, with the atoms held. Those are the states that were stable in r²SCAN or might become so, and the hybrid hasn't tested any other charge. The valence-band top is the perfect cell's highest level, moved by r²SCAN's step from its k-point to the true top, and the gap of 3.7 eV is HSE06's by our DFT code. These values leave out spin–orbit coupling, which narrows the ground state's gap by 0.02 eV.", "A hybrid can put a charge's structures and spins in another order than r²SCAN does, and tends to favour bonds between anions. So any other one that r²SCAN had relaxed was to be repeated too, if by r²SCAN's differences of energy it would come within 0.2 eV of being stable in HSE06, or within 0.8 eV where it has more such bonds than r²SCAN's choice. That added two runs, at a charge of +3 and +1. For the charge of +3, a state with two more such bonds lies 0.58 eV below the first one that HSE06 ran, and takes its place. r²SCAN had put it 0.11 eV above its own choice.", "As the Fermi level rises through the gap, the defect's charge goes from +3 to +2, then +1, then −3. (+3/+2) lies 0.05 eV above the valence-band top and 3.65 eV below the conduction-band bottom. (+2/+1) lies 1.02 eV above the valence-band top and 2.68 eV below the conduction-band bottom. (+1/−3) lies 1.73 eV above the valence-band top and 1.97 eV below the conduction-band bottom. It takes more than one electron at once (negative U), and there the charge 0 lies 0.37 eV higher, −1 lies 0.68 eV higher and −2 lies 0.79 eV higher.", "Counting from the valence-band top, the study from r²SCAN's energies, in the same gap, has (+2/+1) at 0.98 eV; (+1/−3) at 1.58 eV.", "At a charge of −3, its 5 nearest O (at first 2.16 to 2.56 Å away) move by 0.1 to 0.4 Å outwards. At a charge of +1, with two unpaired electrons and 97% of the atoms' spin on two O, one O atom nearby moves 1.2 Å towards the site, and then has 1 O at 1.22 Å, while 3 other O atoms move 0.6 to 1.2 Å. At a charge of +2, with one unpaired electron and 89% of the atoms' spin on two O, one O atom nearby moves 2.5 Å, into the empty site, and then has 2 O at 1.30 to 1.43 Å. At a charge of +3, one O atom nearby moves 2.1 Å, into the empty site, and then has 2 O at 1.39 to 1.49 Å, while one other O atom moves 1.6 Å, and 4 atoms have between them formed 3 O–O bonds of 1.39 to 1.49 Å.", "At a charge of +1, HSE06 leaves a force of 1.2 eV/Å, net of any in the perfect cell, on an atom, so that state might gain up to some tenths of an eV by relaxing.", "At a charge of −1 at least one starting structure didn't settle, or rearranged the whole cell, and is left out. At a charge of −1 or above, the vacancy's holes can bond the anions around it in many ways. So further starting structures brought those anions together, or moved one towards the empty site. The most promising new structures, if any, were also relaxed in r²SCAN, and count where it finds them clearly lower. A still lower one isn't ruled out. That near the valence-band top, and at so high a charge, (+3/+2) may not lie in the gap at all, given the error of the correction for the cell's size.", "The remaining notes are on the crystal's structure and ground state.", "The crystal lies 5 meV per atom above another structure of this formula, a measured one (COD 1525918) in space group Cmc2_1.", "Without spin–orbit coupling, a wide gap in r²SCAN of an oxide of Bi is typically within about 10% of the measured edge of absorption."], "on_the_method": {"known_error": "This sort of defect wasn't checked systematically, but donors' levels deeper than 0.1 eV were 0.3 eV from measured ones on average, and anion vacancies' 0.5 eV."}}, "run_times": {"this_property": ["Our DFT code, r²SCAN single point (28 atoms, 32 k-points): 18 s on 4 vCPUs (AMD EPYC).", "Our DFT code, r²SCAN single point (28 atoms, 100 k-points): 15 s on 16 vCPUs (AMD EPYC).", "Our DFT code, HSE06 single point with band energies (28 atoms, 32 k-points, bands at 1 k-point): 52 min on 16 vCPUs (AMD EPYC).", "Our DFT code, r²SCAN single point with band energies (28 atoms, 60 k-points, bands at 4 k-points): 37 s on 4 vCPUs (AMD EPYC).", "Our DFT code, r²SCAN DFPT Γ-point phonons, permittivity and Born charges with their ground state (28 atoms, 48 k-points, further k-points of its own for the field's response): 2.6 min on 16 vCPUs (AMD EPYC).", "pydefect, finite-size charge corrections, 76 runs: 2 to 9 s each on 4 vCPUs (AMD EPYC), summing to 4.0 min.", "Its runs, timed or not, include those on the perfect crystal, and the semilocal search for the defect's structures."]}}